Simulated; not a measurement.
{"material": "amorphous SiO₂/largely crystalline HfO₂ with an oxide layer of Ac, at 3.6×10¹⁴ cations/cm²", "family": "thinner and thicker dipole layers between amorphous silica and largely crystalline hafnia", "design": {"dopant": "Ac", "codopant": null, "share": 50, "cations": 4}, "added_cations_1e14_per_cm2": {"Ac": 3.63}, "method": "Learned potentials made this structure. NEP89 quenched the two films, and PET-MAD relaxed them, and then, with every mass set to 25 u, melted the middle of the stack at 5000 K, held it at 3200 K for 4.5 ps, cooled it to 1400 K in 9 ps and then to 100 K, and relaxed it. r²SCAN in our DFT code at 500 eV (PAW, Γ point, dipole correction) then relaxed it for up to 12 steps, towards 0.12 eV/Å. Atoms tagged 0 stayed where the potentials put them, and those tagged 2 moved as one body. The undoped stacks' and crystalline oxides' values were calculated beforehand in our DFT code, with the same PAW files. A threshold shift is the vacuum step of a blank, which is the same stack with a layer of HfO₂, less this stack's. The blank's layer has as many cations as this one. What HSE06 adds to the blank is taken from a blank with eight. No cell was tested for whether bonds still join the silica to the hafnia.", "check_against_measurements": {"summary": "At these doses this method failed its check, on La, Al and Y. With 4 cations their shifts from the blank were 0.165 V off (root mean square), where predicting no shift gives 0.166, and with 12 they were 0.37 V off, against 0.29. From the stack with no layer, which wasn't the check's zero, they were 0.05 and 0.20 V off. At both doses the three came out in the measured order, and differences between them were 0.04 and 0.31 V off, against 0.26 and 0.47 for predicting none. The measured values were interpolated or scaled from other doses. The other elements, and the gap, thickness and energy, are unchecked.", "properties": {}}, "limits": "There is no silicon channel, gate metal or fixed charge, and the layer was put at the interface by hand. The potentials have no explicit long-range electrostatics. PET-MAD's energies favour large dipoles more than r²SCAN's do, so it probably exaggerates differences between layers. The slab's free faces can set its gap. The melt's height is fixed by an assumed volume for each oxide, which the added thickness mostly repeats.", "zero_of_the_shifts": "The blank only adds HfO₂ to HfO₂, which should shift nothing, yet its vacuum step lies 0.21 ± 0.05 V from that of the stack with no layer, for an unknown cause. So the zero of these shifts is unsure by about that much, and those from the blank were mostly more negative than the measured ones.", "cells": 128, "threshold_shift_V": {"mean": -0.321, "standard_error": 0.074}, "added_thickness_angstrom": {"mean": 1.689, "standard_error": 0.022}, "slab_gap_r2SCAN_plus_HSE06_opening_eV": {"mean": 4.969, "standard_error": 0.04}, "energy_per_cation_from_crystalline_oxide_eV": {"mean": -0.985, "standard_error": 0.061}, "single_cells_shifts_V": [-0.03, -0.54, -0.08, -0.51, -0.49, -0.11, -1.04, 1.33, -1.59, -1.22, -0.88, 0.67, -1.11, -2.59, 0.14, -1.25, 0.19, -0.49, 0.14, -1.03, -0.67, -0.14, -1.88, 0.06, -1.55, 0.66, -1.11, -1.12, -0.11, -0.72, -0.14, 0.5, 0.0, -0.63, -1.12, 0.64, -0.11, 1.63, -1.49, -0.37, 0.09, -0.61, -2.0, -0.58, 0.64, -0.23, -1.06, -1.02, 0.45, 1.52, -0.1, -2.1, 1.61, -0.56, -0.05, -1.11, 0.05, -0.23, -1.05, 0.28, -0.42, -1.09, -1.93, -0.9, 1.32, -1.03, -0.39, 0.26, -1.56, 0.49, 0.46, 0.49, 0.36, 0.69, -0.96, -1.02, 0.91, -1.06, 0.52, -0.61, 0.79, 0.33, -0.67, -0.81, -0.81, 0.96, -0.33, -0.75, -0.76, -0.4, 0.05, -0.97, -0.64, 0.14, -0.95, 0.99, 0.3, 0.09, -0.72, -0.31, -0.37, -0.92, 0.06, -0.43, 0.77, -1.3, 0.44, -0.35, -1.12, -1.25, 0.39, -0.8, -0.66, -0.68, 0.3, 0.46, -0.13, 1.43, -0.39, 0.56, -1.26, 0.13, -1.24, 0.38, -1.41, -1.08, 0.92, 0.61], "report": "Means over 128 cells, each ± its standard error. Learned potentials melted, quenched and relaxed them, and r²SCAN relaxed their middles further.\nThreshold shift from the blank: −0.32 ± 0.07 V. Single cells scatter by 0.83 V, with quartiles of −0.98, −0.38 and +0.30 V.\nThat is a dipole of −0.23 ± 0.05 D for each added cation, counted positive where the hafnia's side is positive.\nFrom the stack with no layer, the shift would be −0.11 ± 0.07 V. At this dose that zero came nearer the measurements, on the three elements that were compared.\nFormal ionic charges on the same atoms, with no electronic screening, would give +0.23 ± 0.33 V from the blank.\nIn 4 of the cells, HSE06 at fixed atoms moves the shift by +0.00 ± 0.01 V. That isn't included.\nNo measured shift was compared for Ac.\nAc: effective coordination number 5.5, with Ac–O bonds of 2.53 Å. Of its oxygens, 49% also bind Si and 64% Hf. Its depths have a standard deviation of 1.6 Å.\nAgainst the stack with no layer, Si–O–Si bridges change by −1.3 ± 0.2 a cell, and oxygens on just one Si by +2.7 ± 0.4. Against the blank, whose HfO₂ itself opens about two bridges, they change by +0.3 ± 0.2 and −0.4 ± 0.4.\nThickness added to the stack with no layer: +1.69 ± 0.02 Å. The melt was held 1.70 Å taller, by an assumed 46.8 Å³ for each added cation with its oxygen, so this thickness mostly repeats an input.\nGap of the whole slab: 4.97 ± 0.04 eV, against 5.13 in the blank. It is r²SCAN's mean of 3.97 eV, plus the 1.00 eV that HSE06 adds in 4 of the cells.\nIn r²SCAN the highest filled state lies 94% on O, with 20% in the two unmelted outer layers. In r²SCAN the lowest empty state lies 47% on O, 46% on Hf, with 63% in the two unmelted outer layers. A state's shares are as our DFT code divides it among the atoms, and another division would give other shares.\nEnergy to take in a cation from Ac₂O₃ (space group 164, relaxed in r²SCAN in VASP): −0.98 ± 0.06 eV. It includes what the fast quench leaves in the glass.\nThe blank's layer has as many cations as this one. What HSE06 adds to the blank is taken from a blank with eight. No cell was tested for whether bonds still join the silica to the hafnia.\nr²SCAN's root mean square force on the melted atoms was 0.34 eV/Å before it relaxed them. The largest force left in a cell has a median of 0.10 eV/Å, and is at most 1.73.", "run_times": ["melt and quench of 2 cells with the learned potential PET-MAD, 64 runs (154 atoms): 1,925 to 4,629 s each on 4 vCPUs (AMD EPYC, Intel Xeon).", "r²SCAN relaxation in our DFT code, 128 runs (154 atoms): 229 to 1,231 s each on 16 vCPUs (AMD EPYC, Intel Xeon).", "HSE06 single point in our DFT code, 4 runs (154 atoms): 626 to 1,275 s each on 16 vCPUs (AMD EPYC)."]}